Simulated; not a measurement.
{"title": "Selective deposition: a molecule's loss from a full layer of SiMe₃(NMe₂) [(dimethylamino)trimethylsilane] on Cu₂O(100) with 5.6 bridging OH per nm² (a model of copper's native oxide), by H₂ [hydrogen]", "notation": "A star marks what is bound to the surface. Where an atom or a bond is called the face's, it may be the layer's.", "scope": "Only a few sorts of loss were searched, and “the by-product” is whatever leaves the layer. No other isomer of what leaves was searched.", "series": [{"series": "Selective deposition: a molecule's loss from a layer of SiMe₃(NMe₂) [(dimethylamino)trimethylsilane] on each surface, by H₂ [hydrogen]", "what_changes": "the surface"}, {"series": "Selective deposition: a molecule's loss from a layer of each inhibitor on Cu₂O(100) with 5.6 bridging OH per nm² (a model of copper's native oxide), by H₂ [hydrogen]", "what_changes": "the inhibitor"}, {"series": "Selective deposition: a molecule's loss from a layer of SiMe₃(NMe₂) [(dimethylamino)trimethylsilane] on Cu₂O(100) with 5.6 bridging OH per nm² (a model of copper's native oxide), by each co-reactant", "what_changes": "the co-reactant"}], "method": {"slab": "The slab was cut from the bulk crystal, with 4 planes of Cu, and an H on each outer O of both sides, so that every Cu is Cu(I) with two bonds. The whole slab was relaxed, and its lower half then held. Three anneals of 1.5 ps from 550 K in r²SCAN+rVV10 found no lower form. It carries a layer of SiC₃H₉ from SiMe₃(NMe₂), held by Si–O bonds, in place of some of the face's H (SiMe₃(NMe₂) + H* → SiC₃H₉* + C₂H₇N), with 4 in the cell, or 2.8 per nm². Learned potentials proposed that packing, and it's full by our own criterion. For each sort of loss up to three molecules were tried, from the half that the potential finds better held (or the nearest pairs, for a disulfide), and the easiest is given. A weaker one may go sooner, and the last ones later. For this record DFT relaxed all but the 56 held atoms of the slab's 168 (Cu₆₄Si₄C₁₂H₄₈O₄₀), in a periodic cell of 11.96 by 11.96 Å at 90° (1.43 nm²) that is 27.5 Å high.", "dft": "Plane-wave PAW DFT, with a cutoff of 540 eV (around which the plane waves fade out), the Γ point alone, Gaussian smearing of 0.01 eV and a dipole correction. Each gas is one molecule in a box, at the same cutoff. Structures were converged on r²SCAN+rVV10's own forces, to 0.03 eV/Å unless a doubt says otherwise, by our optimiser, in which a learned potential only chooses the next point. Each energy is then a single point with a search for lower electronic states, magnetic ones included. The values in HSE06-D3(BJ), optB88-vdW and rev-vdW-DF2 are such single points on r²SCAN+rVV10's structures, and not those methods' own minima or saddles. ωB97M-V was run only where r²SCAN+rVV10 gives the slab a gap of over 1.2 eV in all the states concerned.", "search_for_poses": "The bound state is the lowest unreacted one that the searches for reactions met, so only places near the reacting sites were tried.", "search_for_reactions": "The sorts of reaction were chosen by rule, from the molecule's groups and the face's sites. Each was searched with the potential PET-MAD (PET-MAD-S 1.6, learned from r²SCAN without spin), with D3(BJ) added, from many docked starts at a few sites of each kind, by climbing from half-made bonds and by driving them. DFT followed the likeliest paths of the likeliest sorts, going by their tops and by how firmly their products are held. A product is its own path's, and a lower one may lie at another site. A saddle has a negative curvature in DFT, and was followed down on both sides. No barrier was searched for between the gas, the bound state and a path's own start. A lower path, or another reaction altogether, may exist.", "warnings": "The optimiser's points go through the program's interface for dynamics, which can warn of a trajectory's energy whenever the search jumps to an unrelated structure. A real change of electronic state at a given structure shows against its single point, and is then listed as a doubt.", "states": "All of these are r²SCAN+rVV10's, unless a key names another method. An atom's number is its place in the cell, and a bonded neighbour is any atom within about 1.3 times the sum of the covalent radii, which at a saddle can be a mere contact. Energies count from the surface before the step, with any arriving gas far away. An imaginary wavenumber is from DFT's curvature along a direction that the optimiser's model gave, so its size is a lower limit. A slab's gap and edges are those of the whole thin slab at its k-points, surface states and underside included, so they aren't the material's own. Where a molecule has no bound empty level, its LUMO is a state of its box. The dipole is the whole cell's, and is positive where its positive end is on top. Lists of vibrations hold the other atoms still, and so can give a smaller imaginary one. Positions are those of the molecule and the atoms that hold it, with the vacuum along +z."}, "known_errors": ["This method's transition states missed our check against measurements: r²SCAN+rVV10 put 18 of 19, mostly of small molecules on silicon and metals, lower against the gas than experiments do, and was off by 0.38 eV on average (76% of their mean size, or 3.7 decades in a rate at 250 °C), and rev-vdW-DF2 by 0.30 eV (59%). A second check judged r²SCAN+rVV10's mean errors by pass marks that we fixed beforehand. Its measurements are mostly of small molecules, and its desorptions mostly of weakly bound ones, near 200 K. The 55 free-energy barriers to desorption from metals were 22% off, mostly too high, which passes, but is no better than guessing one value for all (rev-vdW-DF2 was 30% off, mostly too low, and misses). Without Au and Ag r²SCAN+rVV10's error is 32%, which would miss. The 31 on bare oxides and graphite were 18% off, which passes (rev-vdW-DF2 was 29% off, and misses). The 20 prefactors of desorption were 1.5 decades off, mostly too high, which only just passes, but is no better than guessing one value for all. The 16 free-energy barriers to a first reaction on metals were 26% off, mostly too low, which misses (rev-vdW-DF2 was 26% off, mostly too low, and misses). The 14 free-energy barriers to a layer's decomposition on metals were 51% off, mostly too high, which misses, and is no better than guessing one value for all (rev-vdW-DF2 was 50% off, and misses). The worst was four times too high, in a perfect layer that left its fragments no free site, and 3 more layers gave no value. The 10 chances that a precursor reacts at a collision were 4.2 decades off, too high in 8, which misses, and is no better than guessing one value for all (rev-vdW-DF2 was 4.0 decades off, too high in 8, and misses). About half of those references are our estimates from the dose that saturates a face, whereas the calculation is for its best site. The 12 chances that H₂ or CH₄ reacts at a collision with a metal were 1.6 decades off, too high in 12, which passes (rev-vdW-DF2 was 1.0 decades off, too high in 10, and passes). The 43 full layers' densities were 27% off, which misses. On metals the outcome was right for 42 of 43 molecules that react on heating, and 18 of 27 that leave whole, which misses. Another 5 of its slowest cases hadn't ended. No rate was checked for a precursor of Mo, Ru or Hf, on a native oxide, or for any precursor on a layer.", "Outside the rates, energies are electronic ones, extrapolated to no smearing, with no zero-point, thermal or entropy terms and no spin–orbit coupling. They hold for this slab and coverage, and the slab's size wasn't varied for this case.", "The layer is one small, perfect patch, and its neighbours' rearranging adds noise to every energy. A molecule beside a gap, a step or an earlier loss may go much sooner. One that has made further bonds to the face or to its neighbours, which this layer leaves out, may go much later.", "These are calculated steps on ideal slabs, and no forecast of whether or where a film grows, even where the methods agree. A rule that we built on such steps called 22 of 50 published cases of selective deposition rightly (44%), where always saying “no selectivity” gets 25."], "doubts": ["A real native oxide is disordered, can have Cu(II) at its top, and has the metal beneath it. This slab has none of those, and no Cu that lacks a bond."], "reactions": [{"sort": "the group's replacement by the co-reactant", "equation": "C₃H₉OSi* + H₂ → C₃H₁₀OSi + H*", "reacting_bonds": {"where_the_path's_search_began": "at a Cu atom bonded to two O, for the first molecule that was tried", "bonds_to_form": ["H170–O100", "H169–Cu84"], "bonds_to_break": ["H169–H170"], "bonds_free_to_break_or_stay": ["O100–Cu84", "O100–Cu92"]}, "outcome": "One saddle was found on the path.", "doubts": ["Some of these results are doubtful; see the notes after them."], "values": [{"quantity": "energy of the highest saddle, from the reactants apart", "eV": {"r²SCAN+rVV10": 0.89, "HSE06-D3(BJ)": 0.9, "optB88-vdW": 0.91, "rev-vdW-DF2": 0.87}, "agreement": "The slab's 4 methods with dispersion agree on the sign, and span 0.04 eV, or 4% of r²SCAN+rVV10's value."}, {"quantity": "largest rise to a saddle on the path itself, between the two states that give it in r²SCAN+rVV10", "definition": "The energy of the saddle less that of the path's start. That minimum lies above the reactants apart, so the rise from the gas is larger.", "eV": {"r²SCAN+rVV10": 0.68, "HSE06-D3(BJ)": 0.64, "optB88-vdW": 0.63, "rev-vdW-DF2": 0.58}, "agreement": "The slab's 4 methods with dispersion span 0.10 eV, or 15% of r²SCAN+rVV10's value."}, {"quantity": "energy of the path's last minimum, from the reactants apart. It lies near or above the products apart, and no barrier between the two is known", "eV": {"r²SCAN+rVV10": 0.66, "HSE06-D3(BJ)": 0.61, "optB88-vdW": 0.67, "rev-vdW-DF2": 0.62}, "agreement": "The slab's 4 methods with dispersion agree on the sign, and span 0.06 eV, or 9% of r²SCAN+rVV10's value."}, {"quantity": "reaction energy with the by-product in the gas, from the reactants apart", "eV": {"r²SCAN+rVV10": 0.51, "HSE06-D3(BJ)": 0.63, "optB88-vdW": 0.68, "rev-vdW-DF2": 0.37}, "agreement": "The slab's 4 methods with dispersion agree on the sign, and span 0.31 eV, or 61% of r²SCAN+rVV10's value."}], "notes": ["Where two minima follow each other on the path, the saddle between them wasn't located. They can differ in conformation or in bonding."], "states": [{"state": "the path's start", "is": "a minimum", "energy_eV": 0.21, "lengths_Å": {"H170–O100": 2.62, "H169–Cu84": 2.9, "H169–H170": 0.75, "O100–Cu84": 1.87, "O100–Cu92": 1.85}, "bonded_neighbours_Å": {"Cu84": "O77 1.86, O100 1.87, Cu89 2.72, Cu92 2.72, Cu68 2.77", "Cu92": "O79 1.83, O100 1.85, Cu84 2.72", "O100": "Si143 1.66, Cu92 1.85, Cu84 1.87", "H169": "H170 0.75", "H170": "H169 0.75"}, "bader_charges_e": {"Cu84": 0.61, "Cu92": 0.59, "O100": -1.45, "H169": 0.04, "H170": -0.07, "sum over the atoms from the gas": -0.02}, "gap_eV": {"r²SCAN+rVV10": 1.16, "HSE06-D3(BJ)": 2.41}, "dipole_e_Å": 0.21}, {"state": "intermediate 1", "is": "a minimum", "energy_eV": 0.89, "lengths_Å": {"H170–O100": 1.74, "H169–Cu84": 1.57, "H169–H170": 0.86, "O100–Cu84": 3.16, "O100–Cu92": 1.82}, "other_bonds_since_the_reactants": "Cu84–H170 formed"}, {"state": "the saddle", "is": "a saddle", "energy_eV": 0.89, "lengths_Å": {"H170–O100": 1.55, "H169–Cu84": 1.54, "H169–H170": 0.9, "O100–Cu84": 3.07, "O100–Cu92": 1.83}, "angles_deg": {"H169–H170–O100": 157, "Cu84–O100–H170": 21, "Cu92–O100–H170": 93, "H170–H169–Cu84": 86, "O100–Cu84–H169": 50}, "imaginary_wavenumber_per_cm": 80, "bonded_neighbours_Å": {"Cu84": "H169 1.54, H170 1.73, O77 1.84, Cu93 2.67, Cu60 2.77", "Cu92": "O100 1.83, O79 1.83, Cu83 2.74, Cu59 2.82", "O100": "Si143 1.65, Cu92 1.83", "H169": "H170 0.90, Cu84 1.54", "H170": "H169 0.90, Cu84 1.73"}, "bader_charges_e": {"Cu84": 0.5, "Cu92": 0.6, "O100": -1.45, "H169": -0.19, "H170": 0.24}, "gap_eV": {"r²SCAN+rVV10": 1.16, "HSE06-D3(BJ)": 2.4}, "dipole_e_Å": 0.16}, {"state": "the path's end", "is": "a minimum", "energy_eV": 0.66, "lengths_Å": {"H170–O100": 1.03, "H169–Cu84": 1.48, "H169–H170": 1.37, "O100–Cu84": 3.17, "O100–Cu92": 1.88}, "bonded_neighbours_Å": {"Cu84": "H169 1.48, O77 1.85, Cu93 2.61, Cu69 2.76", "Cu92": "O79 1.82, O100 1.88, Cu83 2.77", "O100": "H170 1.03, Si143 1.70, Cu92 1.88", "H169": "Cu84 1.48", "H170": "O100 1.03"}, "bader_charges_e": {"Cu84": 0.36, "Cu92": 0.61, "O100": -1.44, "H169": -0.35, "H170": 0.57}, "gap_eV": {"r²SCAN+rVV10": 1.16, "HSE06-D3(BJ)": 2.39}, "dipole_e_Å": 0.34, "other_bonds_since_the_reactants": "Cu68–Cu84 and Cu84–Cu89 parted"}, {"state": "the surface after the step", "is": "a minimum", "lengths_Å": {"H169–Cu84": 1.57}, "bonded_neighbours_Å": {"Cu84": "H169 1.57, O77 1.87, Cu92 2.36, Cu60 2.69, Cu68 2.72", "Cu92": "H169 1.57, O79 1.87, Cu84 2.36, Cu60 2.70, Cu68 2.72", "H169": "Cu92 1.57, Cu84 1.57"}, "bader_charges_e": {"Cu84": 0.41, "Cu92": 0.42, "H169": -0.29}, "gap_eV": {"r²SCAN+rVV10": 1.19, "HSE06-D3(BJ)": 2.43}, "band_edges_from_the_vacuum_eV": {"r²SCAN+rVV10": {"highest_filled": -4.01, "lowest_empty": -2.82}, "HSE06-D3(BJ)": {"highest_filled": -4.77, "lowest_empty": -2.34}}, "dipole_e_Å": 0.12, "other_bonds_since_the_reactants": "Cu84–Cu92 and Cu92–H169 formed"}, {"state": "the leaving gas", "is": "a molecule of SiC₃H₁₀O", "lengths_Å": {"H170–O100": 0.96}, "bonded_neighbours_Å": {"O100": "H170 0.96, Si143 1.66", "H170": "O100 0.96"}, "bader_charges_e": {"O100": -1.43, "H170": 0.58}, "homo_lumo_gap_eV": {"r²SCAN+rVV10": 6.59, "HSE06-D3(BJ)": 6.98}}], "vibrations_at_its_top": {"method": "r²SCAN+rVV10, harmonic, with imaginary wavenumbers written as negative", "moving_atoms": "C3H11CuOSi", "zero_point_energy_less_the_reactants_eV": 0.1, "wavenumbers_per_cm": [3115, 3097, 3094, 3091, 3087, 3083, 3018, 3010, 3006, 2341, 1705, 1469, 1457, 1454, 1451, 1448, 1439, 1271, 1262, 1255, 1019, 927, 855, 847, 844, 819, 751, 746, 682, 679, 665, 620, 454, 341, 304, 284, 265, 252, 238, 219, 195, 184, 161, 137, 110, 95, 89, 76, 69, 61, -106]}, "positions_Å": {"the saddle": "Cu59 4.45 -0.04 11.89; Cu60 7.44 2.98 11.85; O77 5.98 5.98 12.86; O79 5.95 -0.05 12.95; Cu83 2.75 1.39 13.89; Cu84 6.37 4.51 13.90; Cu92 5.45 1.13 14.25; Cu93 9.03 4.54 13.82; O100 5.07 2.30 15.60; Si143 5.32 2.09 17.21; C144 4.25 0.70 17.88; H145 4.45 -0.26 17.38; H146 4.45 0.54 18.94; H147 3.18 0.92 17.78; C148 7.13 1.73 17.54; H149 7.70 2.66 17.46; H150 7.54 1.03 16.80; H151 7.30 1.31 18.53; C152 4.90 3.68 18.09; H153 4.92 3.55 19.18; H154 3.91 4.05 17.82; H155 5.63 4.45 17.85; H169 6.95 3.70 15.08; H170 6.13 3.33 15.13", "the surface after the step": "Cu60 7.44 2.98 11.80; Cu68 4.41 2.98 11.84; O77 5.98 5.88 12.99; O79 5.98 0.07 13.00; Cu84 5.97 4.16 13.72; Cu92 5.97 1.79 13.73; H169 5.96 2.98 14.76"}, "notes_on_the_results": {"doubts": ["Intermediate 1 lies 0.68 eV above the path's start. No path up to it was converged, so a higher saddle may lie there."]}}], "other_sorts_that_were_searched": [{"sort": "the group's removal with the co-reactant", "equation": "C₃H₉Si* + H₂ → C₃H₁₀Si + H*", "outcome": "The potential ranked it behind those above, so DFT didn't follow it."}], "rates": {"about": "Rates are by transition-state theory, from each named method's energies on r²SCAN+rVV10's structures, with a value for each temperature. The spread is the range of the methods' logarithms. rev-vdW-DF2 and optB88-vdW are close kin, so their agreement shows little. Gases are ideal, with their translation, rigid rotation, symmetry number and spin. Calculated vibrations are r²SCAN+rVV10's harmonic ones, of the whole molecule and of the surface's light atoms that it engages. A small imaginary one counts as real, and any under 50 cm⁻¹ is raised to that. Every site is taken to cover 0.2 nm², to match the calculated one, to ignore its neighbours and to trap each molecule that strikes it while it's empty. Desorption follows from that by detailed balance. “At once” marks a constant over kT/h, about 10¹³ s⁻¹, where this theory fails and no spread is given. A reaction's rate is how fast an unreacted site is converted for good, if that were its only reaction. A layer's group that leaves as a molecule counts as lost only once it's in the gas. The rate includes the wait for a molecule, so it can't exceed the collisions, and methods that all reach that limit may still differ on the barrier. Tunnelling, other conformers and a weakly bound molecule's free gliding are left out, so the spread isn't the whole error. These are single steps on an ideal face, and not rates of growth.", "celsius": [150, 250, 350, 450], "gas_pressure_Pa": 10, "log10_collisions_with_a_site_per_second": [5.3, 5.2, 5.2, 5.1], "reactions": [{"equation": "C₃H₉OSi* + H₂ → C₃H₁₀OSi + H*", "vibrations": "calculated", "log10_reverse_rate_constant_per_second": {"r²SCAN+rVV10": [11.1, 11.5, 11.7, 12.0], "rev-vdW-DF2": [10.8, 11.3, 11.6, 11.8], "optB88-vdW": [11.0, 11.4, 11.7, 11.9], "HSE06-D3(BJ)": [10.3, 10.8, 11.2, 11.5], "spread": [0.8, 0.7, 0.5, 0.5]}, "log10_chance_that_a_colliding_molecule_reacts_before_it_leaves": {"r²SCAN+rVV10": [-13.3, -11.1, -9.6, -8.5], "rev-vdW-DF2": [-13.0, -10.9, -9.5, -8.4], "optB88-vdW": [-13.5, -11.3, -9.7, -8.6], "HSE06-D3(BJ)": [-13.4, -11.2, -9.7, -8.6], "spread": [0.5, 0.4, 0.2, 0.2]}, "log10_rate_per_site_per_second": {"r²SCAN+rVV10": [-8.0, -5.9, -4.5, -3.4], "rev-vdW-DF2": [-7.8, -5.7, -4.3, -3.3], "optB88-vdW": [-8.2, -6.0, -4.6, -3.5], "HSE06-D3(BJ)": [-8.2, -6.0, -4.5, -3.5], "spread": [0.4, 0.3, 0.3, 0.2]}}]}, "notes_on_the_results": {"doubts": ["No bound state of the whole molecule was found."]}, "run_times": ["r²SCAN+rVV10 relaxation, with the learned potential PET-MAD choosing the steps, 5 runs (155 to 170 atoms): 102 to 231 s each on 16 vCPUs (AMD EPYC).", "r²SCAN+rVV10 single point, with a search for lower electronic states, 9 runs (155 to 170 atoms): 200 to 287 s each on 16 vCPUs (AMD EPYC, Intel Xeon).", "r²SCAN+rVV10 relaxation of a molecule in the DFT code, with the learned potential PET-MAD choosing the steps, 2 runs (2 to 15 atoms): 13 to 51 s each on 8 vCPUs (AMD EPYC).", "r²SCAN+rVV10 single point of a molecule in the DFT code, with a search for lower electronic states, 2 runs (2 to 15 atoms): 18 to 68 s each on 8 vCPUs (AMD EPYC).", "search for the step's paths with the learned potential PET-MAD and D3(BJ), 2 runs (170 atoms): 3,907 to 6,394 s each on 32 vCPUs (AMD EPYC).", "r²SCAN+rVV10 search for saddles and their ends in the DFT code, with the learned potential PET-MAD choosing the steps (170 atoms): 1,428 s on 16 vCPUs (AMD EPYC).", "anneals by molecular dynamics, and relaxations with a learned potential, and not DFT (155 atoms): 50 s on one shared H100.", "rev-vdW-DF2 single point of a molecule in the DFT code, with a search for lower electronic states, 2 runs (2 to 15 atoms): 10 to 26 s each on 8 vCPUs (AMD EPYC).", "optB88-vdW single point of a molecule in the DFT code, with a search for lower electronic states, 2 runs (2 to 15 atoms): 10 to 26 s each on 8 vCPUs (AMD EPYC).", "HSE06-D3(BJ) single point of a molecule in the DFT code, with a search for lower electronic states, 2 runs (2 to 15 atoms): 9 to 35 s each on 8 vCPUs (AMD EPYC).", "rev-vdW-DF2 single point, with a search for lower electronic states (168 atoms): 101 s on 16 vCPUs (AMD EPYC).", "optB88-vdW single point, with a search for lower electronic states (168 atoms): 109 s on 16 vCPUs (AMD EPYC).", "HSE06-D3(BJ) single point, with a search for lower electronic states (168 atoms): 31 s on one H200.", "rev-vdW-DF2 single points on 4 structures in the DFT code, with a search for lower electronic states (170 atoms): 406 s on 16 vCPUs (AMD EPYC).", "optB88-vdW single points on 4 structures in the DFT code, with a search for lower electronic states (170 atoms): 517 s on 16 vCPUs (AMD EPYC).", "HSE06-D3(BJ) single points on 4 structures in the DFT code, with a search for lower electronic states (170 atoms): 96 s on one H200.", "r²SCAN+rVV10 force constants by finite differences in the DFT code, 8 runs (155 to 170 atoms): 141 to 2,672 s each on 16 vCPUs (AMD EPYC, Intel Xeon).", "r²SCAN+rVV10 force constants by finite differences in the DFT code, 2 runs (2 to 15 atoms): 25 to 681 s each on 8 vCPUs (AMD EPYC, Intel Xeon)."]}